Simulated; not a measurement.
{"what": "One Ar atom of 15 eV hits bare W(110), after adding 14.2 O per nm², along the normal, as an ion from a plasma would", "aimed_at": "a point 0.1 Å from the highest W atom", "series": "Other records change one of the energy, the projectile, the angle, the aim and the surface.", "method": "Born–Oppenheimer dynamics on r²SCAN forces from plane-wave PAW DFT in VASP, at a cutoff of 400 eV, with the PAW files W_sv_GW, O_GW_new and Ar_GW, the Γ point, Gaussian smearing of 0.2 eV and no dipole correction. Our script moved the atoms by velocity Verlet, with a varying time step. The slab was relaxed in r²SCAN, to forces of 0.02 eV/Å, and starts at rest, with no thermal or zero-point motion. The Ar arrives as a neutral atom with 15 eV far from the surface, and stands for an ion that has been neutralised on its way in. The atoms at the slab's back are on weak springs, with friction and a mass of at least 16 daltons, so that they take up the shock as a deep solid would. Atoms over 5.4 Å to the side of the first contact have a weaker friction, which takes up what would have spread sideways, unless the projectile has touched them or they're off their sites. Spin-polarised states are tried as atoms come loose, but only for H and for those with two or more unpaired electrons when free, and not always for fast ones, which can be taken out from 1 Å beyond a bond's length. If a trial's state is lower, and the atom or group that gains the moment is loose, that gets the difference back as motion, having been pulled back by too high a state. Otherwise the difference is lost. Whatever comes clear of the slab is taken out of the cell, and its energy is corrected for the rest of its way by calculating it and the slab apart. The run ends 60 fs after the last atom had 1 eV or was on its way out, or at a limit of time or steps. It goes on for up to 510 fs after the hardest collision while a halogen, or a projectile heavier than He, is driven in and most of the energy is potential, since it may then rebound. If a bond has changed, an atom other than H is over 2 Å from its place, or the slab has gained or lost an atom, it's then relaxed with its back held, which is a sudden quench.", "surface": "The slab was cut from the bulk crystal, with 5 atomic layers. The lowest 2 are held at the bulk's places. The modified layer is the lowest of 25,425 structures that a search on learned potentials tried, of which r²SCAN+rVV10 in our DFT code relaxed and ranked the best. It needn't be the form that a plasma leaves. For this impact it was repeated sideways, to 2.17 times the area. The cell is W₁₃₀O₂₆, over 184 Å², and 10.1 Å thick. Here only 26 atoms count as its back, and the rest are free.", "known_errors": "This is one trajectory, and no yield or mean. The first collision changes smoothly with the aim and the energy, but what leaves and what damage stays can change wholly with a shift of a few tenths of an Å, as a real surface's vibrations would bring. The surface is undamaged, where one under a plasma is soon disordered. The electrons stay in their ground state, so an ion's neutralisation energy and any heating of the electrons are left out. Along the part of its path that lies no more than 1 Å outside the slab, Lindhard and Scharff's formula puts the projectile's loss to them at 0.3 eV (2% of its energy), which is only a rough guide for so slow an atom. The usual cells' sizes and frictions were tested with the learned potential NEP89 and a ZBL repulsion, on 780 impacts of Ar at 25 to 75 eV on 13 surfaces, against cells of about 800 to 1,500 atoms, which for the amorphous ones were wider but no deeper. The projectile's fate was the same in 97%, and the energy that it kept differed by a mean 0.4% of the impact's. Where either cell lost an atom off its top, both lost as many in about 70%. The counts of broken bonds differed by 28% of their mean. This sort of impact hasn't been checked against measurements.", "depths": "Depths count down from the host's top, which is the highest atom of its own elements in the slab at rest, outside any loose molecule, and are negative above that. Bonds are judged by distance.", "first_atoms_near_the_line_of_flight_in_r²SCAN": [{"atom": "O", "depth_Å": -1.19, "off_the_line_by_Å": 1.59, "bonded_to": "3 W", "its_shortest_bond_Å": 1.99, "Bader_charge_e": -1.05}, {"atom": "O", "depth_Å": -1.19, "off_the_line_by_Å": 1.61, "bonded_to": "3 W", "its_shortest_bond_Å": 1.99, "Bader_charge_e": -1.05}, {"atom": "O", "depth_Å": -1.19, "off_the_line_by_Å": 1.81, "bonded_to": "3 W", "its_shortest_bond_Å": 1.99, "Bader_charge_e": -1.05}, {"atom": "W", "depth_Å": 0.0, "off_the_line_by_Å": 0.1, "bonded_to": "10 W and 3 O", "its_shortest_bond_Å": 1.99, "Bader_charge_e": 1.02}], "outcome_in_r²SCAN": "The Ar is reflected, and keeps 4.72 eV (31.4% of its energy). Nothing else leaves within 400 fs. No bond is left broken or new.", "the_trajectory_in_r²SCAN": {"fs": 400, "steps": 154, "the_projectile's_greatest_depth_Å": -1.8, "its_closest_approaches_Å": {"O": 2.03, "W": 1.86}, "what_came_clear": [{"what": "Ar", "through": "the top", "clear_after_fs": 100, "kinetic_energy_far_away_eV": 4.72, "degrees_from_the_normal": 10, "turned_by_degrees": 170, "cost_of_the_rest_of_its_way_when_taken_out_eV": 0.03}], "greatest_kinetic_energy_of_one_of_the_slab's_atoms_eV": {"W": {"in_the_trajectory": 2.14, "from_a_head-on_collision_of_two_free_atoms": 8.8}, "O": {"in_the_trajectory": 1.95, "from_a_head-on_collision_of_two_free_atoms": 12.25}}, "where_the_energy_is_at_the_end_eV": {"the_motion_of_all_that_left": 4.72, "the_motion_of_all_that_stayed": 3.69, "potential_energy": 4.91, "taken_up_by_friction": 1.7, "lost_by_the_total's_error": -0.02}, "some_steps": {"columns": ["fs", "the projectile's depth, Å", "its kinetic energy, eV", "its nearest atom, Å", "the slab's kinetic energy, eV", "the potential energy, eV"], "rows": [[1.3, -4.28, 15.03, "O 3.48", 0.0, -0.04], [8.9, -3.63, 14.9, "O 2.92", 0.0, 0.08], [16.6, -2.99, 13.78, "O 2.42", 0.02, 1.15], [26.1, -2.28, 8.33, "O 2.05", 0.85, 5.78], [38.1, -1.81, 0.32, "W 1.86", 2.85, 11.82], [47.0, -1.94, 2.22, "W 2.09", 4.68, 8.03], [63.8, -2.61, 4.26, "O 2.58", 2.98, 7.76], [77.8, -3.25, 4.68, "O 3.00", 3.43, 6.87], [91.4, -3.9, 4.75, "O 3.53", 4.94, 5.26], [131.7, null, null, null, 3.6, 6.55], [381.9, null, null, null, 4.56, 4.18]]}}, "the_hardest_collision": {"about": "The step with the greatest force on the projectile, before anything had left. Its potential energy counts from the slab at rest and the projectile far away, and is a single point in each method on r²SCAN's structures. ", "fs": 38.1, "depth_Å": -1.81, "nearest_atom": "W", "distance_Å": 1.86, "r²SCAN_force_eV_per_Å": 25.0, "the_projectile's_kinetic_energy_eV": 0.32, "potential_energy_eV": {"r²SCAN": 11.83, "r²SCAN+rVV10": 11.57, "PBEsol": 11.05, "RPBE": 12.88}, "the_methods'_spread": "1.83 eV, which is 12% of the impact's energy"}, "starting_structure": {"about": "36 atoms at and beneath the first contact, relaxed in r²SCAN. All places are in Cartesian Å, with x and y from the aim, and z from the host's top. The line of flight crosses x = y = 0 at z = 0.00.", "cell": [[8.579, -10.784, 0.0], [13.821, 4.044, 0.0], [0.0, 0.0, 24.1]], "atoms": ["O 0.58 -1.48 1.19", "O 1.06 1.21 1.19", "O -1.80 -0.13 1.19", "O -1.32 2.56 1.19", "O 3.44 -0.13 1.19", "O -2.28 -2.83 1.19", "O 2.96 -2.83 1.19", "O 0.10 -4.18 1.19", "O 1.53 3.91 1.19", "O -4.18 1.21 1.19", "O 3.92 2.56 1.19", "O -4.66 -1.48 1.19", "W -0.09 -0.03 0.00", "W 2.29 -1.38 0.00", "W 0.38 2.66 0.00", "W -0.57 -2.73 0.00", "W -2.48 1.31 0.00", "W 2.77 1.31 0.00", "W -2.95 -1.38 0.00", "W 1.81 -4.08 0.00", "W -2.00 4.01 0.00", "W 5.15 -0.03 0.00", "W 3.24 4.01 0.00", "W 1.29 0.70 -2.24", "W -1.57 -0.65 -2.24", "W 0.81 -1.99 -2.24", "W -1.10 2.05 -2.24", "W 3.67 -0.65 -2.24", "W 1.76 3.40 -2.24", "W -2.05 -3.34 -2.24", "W -3.96 0.70 -2.24", "W 3.19 -3.34 -2.24", "W 4.15 2.05 -2.24", "W 0.33 -4.69 -2.24", "W -0.16 0.05 -4.49", "W 2.23 -1.30 -4.49"]}, "run_times": ["r²SCAN relaxation in VASP (156 atoms): 6,117 s on 32 vCPUs (AMD EPYC).", "single points of a free atom or molecule in VASP, in several spin states (r²SCAN) (1 atoms): 32 s on 16 vCPUs (AMD EPYC).", "a leg of a r²SCAN trajectory in VASP, 5 runs (157 atoms): 8,470 to 27,223 s each on 32 vCPUs (AMD EPYC, Intel Xeon).", "single points in VASP (r²SCAN, r²SCAN+rVV10, PBEsol, RPBE), 2 runs (156 to 157 atoms): 1,820 to 2,178 s each on 32 vCPUs (AMD EPYC, Intel Xeon).", "single points of a free atom or molecule in VASP, in several spin states (r²SCAN, r²SCAN+rVV10, PBEsol, RPBE) (1 atoms): 54 s on 16 vCPUs (AMD EPYC).", "r²SCAN single point in VASP, with Bader's charges by critic2 (156 atoms): 2,595 s on 32 vCPUs (AMD EPYC)."]}